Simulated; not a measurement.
{"formula": "LaY3O6", "space_group": "C2", "property": "point defect", "of": {"defect": "N on O's site", "site": ["O", "4c", 0.1565, 0.4112, 0.0219]}, "method": {"name": "r²SCAN supercell at one k-point, searched from several starting structures in PBEsol, relaxed in VASP, given its energies by single points in our DFT code, corrected for its size, and set against HSE06's band edges", "program": "VASP 6.6.1 for the supercells' structures, with our DFT code for their energies, our DFT code for the band edges and the permittivity, our DFT code for the search for higher spins, and pydefect 0.10.1 for the correction", "known_error": "Twenty-four acceptors' levels were 0.26 eV from measured ones on average, and mostly too deep; formation energies were 0.5 eV off for Schottky and Frenkel pairs, nearly all in halides, and a like calculation of neutral oxygen vacancies was 0.8 eV off. All those tests but the oxygen vacancies' had VASP's energies for the supercells, and not our DFT code's. For those energies the cells weren't relaxed again in our DFT code, which would usually change the energies only slightly. A capture's relaxation and emission peak are more sensitive to that."}, "notes": ["The remaining notes are on the crystal's structure and ground state.", "The gap in r²SCAN is typically 20 to 30% too narrow, by our tests."], "caution": "Some of these results are doubtful; see the notes after them.", "values": {"host_band_gap_eV": 5.19, "stable_charges": [3, 2, 0, -1], "further_charges_may_be_stable": true, "transition_levels": [{"charges": "+3/+2", "above_valence_band_eV": null, "below_conduction_band_eV": null}, {"charges": "+2/0", "above_valence_band_eV": 1.69, "below_conduction_band_eV": 3.5}, {"charges": "0/-1", "above_valence_band_eV": 2.27, "below_conduction_band_eV": 2.92}], "formation_energy_with_fermi_level_at_valence_band_top_eV": {"+3": null, "+2": null, "+1": null, "0": 2.16, "-1": 4.43}, "formation_energy_with_fermi_level_in_mid_gap_eV": 1.83, "growth_for_these_energies": {"favours_the_defect": "most", "chemical_potentials_from_elements_at_0_K_eV": {"N": -1.03, "O": -4.53}, "in_equilibrium_with": ["the phases into which the crystal would decompose, in its place", "N₂ gas at 1000 K and 1 bar", "solid Y₂O₃ from the Materials Project", "solid YN from the Materials Project"]}, "unpaired_electrons": {"+3": null, "+2": null, "0": 1, "-1": 0}, "capture_of_a_carrier": {"charge_before": 0, "captures": "electron", "zero_phonon_line_eV": 2.92, "relaxation_energy_eV": null, "mean_phonon_energy_meV": null, "huang_rhys_factor": null, "classical_barrier_to_nonradiative_capture_eV": null, "emission_peak_if_radiative_eV": null, "emission_width_at_300_K_eV": null}}, "structure": {"cell": {"a": 15.293, "b": 10.789, "c": 10.785, "beta": 134.85}, "sites": [["La", "2a", 0, 0, 0], ["La", "2a", 0, 0.4939, 0], ["La", "4c", 0.03, 0.7764, 0.2831], ["Y", "2b", 0, 0.0609, 0.5], ["Y", "2b", 0, 0.5543, 0.5], ["Y", "4c", 0.0344, 0.2758, 0.7812], ["Y", "4c", 0.2415, 0.2789, 0.7386], ["Y", "4c", 0.2485, 0.5261, 0.9667], ["Y", "4c", 0.2487, 0.0262, 0.5339], ["Y", "4c", 0.2497, 0.2742, 0.249], ["O", "4c", 0.1056, 0.4049, 0.7045], ["O", "4c", 0.114, 0.1517, 0.0087], ["O", "4c", 0.1152, 0.1755, 0.4747], ["O", "4c", 0.1156, 0.9096, 0.5266], ["O", "4c", 0.1232, 0.3699, 0.2684], ["O", "4c", 0.1227, 0.6482, 0.2189], ["O", "4c", 0.123, 0.6698, 0.7568], ["O", "4c", 0.1317, 0.8761, 0.993], ["O", "4c", 0.1519, 0.1361, 0.7811], ["O", "4c", 0.1534, 0.6302, 0.5256], ["O", "4c", 0.1565, 0.4112, 0.0219], ["O", "4c", 0.1591, 0.9171, 0.2917]], "relaxed_in": "r²SCAN", "starting_structure": "a guess, made by putting other elements into another crystal's structure, and relaxing or resizing it with learned potentials"}, "ground_state": {"method": "r²SCAN", "program": "our DFT code", "energy_above_hull_meV_per_atom": 22, "magnetic_order": "none"}, "notes_on_the_results": {"notes": ["Charges from +3 to −1 were calculated, in a supercell of 80 atoms whose images lie 10.8 Å apart. There, at one mean-value k-point, away from Γ, VASP relaxed 21 defect structures with PBEsol, and then, with r²SCAN, the best at each charge that the defect held. A relaxation stops, often at its first step in the second functional, once it is predicted to gain under 4 meV more in the first or 8 meV in the second, and that gain is counted. One that runs out of steps may have up to 50 meV left. The size correction (after Kumagai and Oba) uses a static permittivity of 14.0 to 14.2 by axis. Of three sites it is on the one that is lowest at a charge of −1, by 0.00 and 0.00 eV in PBEsol. Its other charges were started only there, and on another site its levels may differ. Of the twelve sites that O has, only three were calculated.", "Aligned by the mean electrostatic potential, HSE06's valence-band top lies 0.72 eV below r²SCAN's, and its conduction-band bottom 0.29 eV above r²SCAN's, whose gap is 4.18 eV with the supercell's settings. Unless it is said below, a deep level stays put while those edges move, so its depth changes by that edge's shift.", "The formation energies and levels are from single points in our DFT code with r²SCAN, at the same k-point, on the structures that VASP relaxed: the perfect cell's and the defect's at charges of +3, +2, +1, 0 and −1. The elements' energies are our DFT code's too, as the chemical potentials are. The structures, the spins, the orbitals that decide which states count and the relaxation that follows a capture are VASP's. So are r²SCAN's own gap and band edges above, and the energy by which the perfect crystal traps a carrier, which therefore compares only roughly with the energies here.", "The level (+2/0) takes more than one electron at once, but a charge between may be stable, so a negative U isn't shown.", "At a charge of −1, it has 3 Y at 2.22 to 2.30 Å and 1 La at 2.34 Å, where O had 3 Y at 2.25 to 2.35 Å and 1 La at 2.40 Å. At a charge of 0, with one unpaired electron and 71% of the atoms' spin on one N, it has 3 Y at 2.32 to 2.43 Å and 1 La at 2.45 Å, where O had 3 Y at 2.25 to 2.35 Å and 1 La at 2.40 Å. At a charge of +2, with one unpaired electron and 88% of the atoms' spin on one N and one O, it has 1 O at 1.38 Å and 1 Y at 2.32 Å, where O had 3 Y at 2.25 to 2.35 Å and 1 La at 2.40 Å (of which 1 La is now 2.69 Å away and 2 Y are now 2.53 to 3.51 Å away), and lies 1.0 Å off the site, and one O atom has moved 0.9 Å towards the defect's site. At a charge of +3, with two unpaired electrons and 86% of the atoms' spin on one N and one O, it has 1 O at 1.29 Å and 1 Y at 2.45 Å, where O had 3 Y at 2.25 to 2.35 Å and 1 La at 2.40 Å (of which 1 La is now 2.88 Å away and 2 Y are now 2.70 to 3.80 Å away), and lies 1.3 Å off the site, and one O atom has moved 0.8 Å towards the defect's site.", "These energies put the crystal 22 meV per atom above its competing phases of other formulas, which is within the functional's error, so it is taken as level with them, which narrows the chemical potentials' range or fixes them.", "Where a closed shell's last filled and first empty orbitals lay close in energy and were at least partly localised, our DFT code relaxed it in r²SCAN both without spin and as a triplet. For the charge of +3, where they lay 0.17 eV apart, the triplet was then relaxed in VASP too, and there it lies 0.99 eV lower than the closed shell, and so takes its place. No state with opposed spins and no net moment was sought.", "At a charge of 0 the defect can capture an electron from the conduction-band bottom, which frees 2.92 eV. The energy that the atoms then give to phonons is too sensitive to the small forces that were left on the initial structure, so it isn't given, and nor is what follows from it. Any error in HSE06's gap passes into these energies. The electron is taken from its band's edge, though by this method it first traps itself in this crystal, by 0.42 eV, which would lower the zero-phonon line by as much.", "Much of the conduction-band bottom lies on La, whose 4f levels r²SCAN misplaces, so the defect's levels are less sure than usual.", "N₂ and O₂ are taken as no richer than at 1000 K and 1 bar, and all else is at 0 K. With the Fermi level near enough to the valence-band top, or less than 0.76 eV below the conduction-band bottom, its energy is below zero, so it would form until it had pushed the Fermi level back.", "No charge more positive than +3 was calculated, though it may reach one, so a level may be missing, and the formation energy too high. Each charge's spin was chosen at a k-point that splits degenerate levels, and in PBEsol unless another came close there or a triplet was run as above, so a higher one may be the true one. Only the nearest neighbours are listed, so longer bonds may be left out. HSE06 often makes so wide a gap too narrow, by a few tenths of an eV or, in the widest, by over 2 eV, so levels may lie further from one edge or both than is given, and one just inside the true gap may be missed. The edges' error also passes into the formation energies of charged states, and of those with a shallow or localised carrier.", "With two or more holes, this defect may have a lower structure than the search found, since the atoms around it can then bond or move in more ways than were tried. So the values that this is likeliest to change aren't given, and the others are for the structures that were found."]}, "run_times": {"this_property": ["Our DFT code, r²SCAN single point (40 atoms, 24 k-points): 25 s on 16 vCPUs (Intel Xeon).", "Our DFT code, HSE06 single point with band energies (40 atoms, 2×2×2 k-mesh, bands at 1 k-point): 6.3 min on 16 vCPUs (Intel Xeon).", "Our DFT code, r²SCAN single point with band energies (40 atoms, 3×3×3 k-mesh, bands at 4 k-points): 33 s on 16 vCPUs (Intel Xeon).", "Our DFT code, r²SCAN DFPT Γ-point phonons, permittivity and Born charges with their ground state (40 atoms, 24 k-points, further k-points of its own for the field's response): 4.6 min on 16 vCPUs (AMD EPYC).", "pydefect, finite-size charge corrections, 27 runs: 2 to 4 s each on 4 vCPUs, summing to 72 s.", "Our DFT code, r²SCAN relaxation of a supercell's atoms, to compare its spins, 2 runs (80 atoms, 1 k-point): 78 s (4 steps) and 6.0 min (spin-polarised, 5 steps) on 4 vCPUs (Intel Xeon).", "Our DFT code, r²SCAN single point, 6 runs (80 atoms, 1 k-point): from 36 s (charged cell) to 3.3 min (spin-polarised, charged cell) on 4 vCPUs (Intel Xeon), summing to 11 min.", "Its runs, timed or not, include those on the perfect crystal, and any on an element, but not those behind its hull of competing phases."]}}